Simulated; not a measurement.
{"formula": "NiPd4In", "space_group": "C2/m", "property": "magnetic moments under pressure", "method": {"name": "r²SCAN, from cells of slightly less and more volume with the shape and atoms relaxed, at 0 K", "program": "dft", "known_error": "In our tests of r²SCAN on three strongly magnetic metals, the net moment's fall with pressure was within 12% of the measured one in two of them, but three times too small in YFe₂, and in 29 crystals whose d ln m/d ln V was 1 or more, another meta-GGA found no magnetic order in half, and typically differed by a factor of two in the rest."}, "notes": ["The remaining notes are on the crystal's structure and ground state.", "r²SCAN can give a metal moments that are too large, or that the real one lacks, and can choose the wrong order."], "values": {"log_moment_slope_with_log_volume": 1.86, "hydrostatic_bulk_modulus_GPa": 162}, "structure": {"cell": {"a": 4.735, "b": 8.433, "c": 4.73, "beta": 107.08}, "sites": [["Ni", "2a", 0, 0, 0], ["Pd", "4g", 0, 0.334, 0], ["Pd", "4h", 0, 0.1618, 0.5], ["In", "2d", 0, 0.5, 0.5]], "relaxed_in": "r²SCAN", "starting_structure": "a calculated one from the Alexandria database"}, "ground_state": {"method": "r²SCAN", "program": "dft", "energy_above_hull_meV_per_atom": 89, "magnetic_order": "ferromagnetic"}, "notes_on_the_results": {"notes": ["With 2% less and more volume (steps of 0.02 in ln V), and the shape and atoms relaxed, in the same magnetic order, the pressure changes by +3.41 and −3.06 GPa, which is a bulk modulus of 162 GPa. Each 1% of volume changes a by 0.29%, b by 0.38% and c by 0.29%, and the angles too.", "The integral of the spin density's size, which is 0.22 μB per atom, changes by −3.86% when squeezed and by +3.60% when stretched, so d ln m/d ln V is 1.86. The net moment changes by −0.050 and +0.048 μB per formula unit."]}, "run_times": {"this_property": ["r²SCAN relaxation in a fixed cell, 9 runs (6 atoms, 972 k-points, spin-polarised): from 32 s (1 step) to 83 s (3 steps) on 16 vCPUs (Intel Xeon), summing to 8.1 min."]}}